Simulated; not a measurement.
{"formula": "SnO(SO4)", "space_group": "C2/c", "property": "band gap under pressure", "method": {"name": "r²SCAN, from cells of slightly less and more volume with the shape and atoms relaxed, at 0 K", "program": "dft", "known_error": "In our tests of r²SCAN on nine mostly stiff crystals without moments, the gap's dE/d ln V was on average 1.0 eV from the measured one and its dE/dP 7 meV per GPa, though a soft crystal's error per GPa can be many times that."}, "notes": ["The slopes leave out spin–orbit coupling, which can change them.", "The remaining notes are on the crystal's structure and ground state.", "The gap in r²SCAN is typically 20 to 30% too narrow, by our tests."], "caution": "Some of these results are doubtful; see the notes after them.", "structure": {"cell": {"a": 6.978, "b": 8.288, "c": 7.085, "beta": 115.76}, "sites": [["Sn", "4a", 0, 0, 0], ["S", "4e", 0, 0.3361, 0.25], ["O", "4e", 0, 0.9103, 0.25], ["O", "8f", 0.0891, 0.2345, 0.1355], ["O", "8f", 0.1696, 0.4394, 0.4004]], "relaxed_in": "r²SCAN", "starting_structure": "a calculated one from the Alexandria database"}, "values": {"gap_slope_with_pressure_meV_per_GPa": null, "gap_slope_with_log_volume_eV": null, "least_direct_gap_slope_with_log_volume_eV": null, "hydrostatic_bulk_modulus_GPa": 64.7}, "ground_state": {"method": "r²SCAN", "program": "dft", "energy_above_hull_meV_per_atom": 24, "band_gap_eV": 3.74, "band_gap_with_spin_orbit_eV": 3.75, "magnetic_order": "none"}, "notes_on_the_results": {"notes": ["With 2% less and more volume (steps of 0.02 in ln V), and the shape and atoms relaxed, the pressure changes by +1.34 and −1.25 GPa, which is a bulk modulus of 64.7 GPa. Each 1% of volume changes a by 0.37%, b by 0.49% and c by 0.26%, and the angles too.", "The r²SCAN gap changes by +104 meV when squeezed and by −121 meV when stretched. Those make no single slope. The squeezed side alone gives a dE/d ln V of −5.18 eV and the stretched side −6.06, and neither counts as a result.", "The least direct gap changes by +84 meV when squeezed and by −94 meV when stretched. Those make no single slope. The squeezed side alone gives a dE/d ln V of −4.20 eV and the stretched side −4.70, and neither counts as a result."]}, "run_times": {"this_property": ["r²SCAN relaxation in a fixed cell, 7 runs (14 atoms, 245 k-points): from 12 s (2 steps) to 23 s (5 steps) on 16 vCPUs (AMD EPYC), summing to 1.9 min.", "r²SCAN single point with band energies, 3 runs (14 atoms, 63 k-points): from 16 s (bands at 55 k-points) to 21 s (bands at 56 k-points) on 4 vCPUs (Intel Xeon), summing to 57 s.", "Together these used 34 vCPU-minutes."]}}